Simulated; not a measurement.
{"formula": "AgTeSeO6", "space_group": "C2/c", "property": "relaxed structure and formation energy", "method": {"name": "r²SCAN", "program": "dft", "known_error": "On oxides and halides in our tests, it missed measured formation enthalpies by 0.07 eV per atom and volumes by 1% on average. Its competing phases and elements may have used any of our builds. Put on one zero, their energies agreed within 0.13 meV per atom in nine of ten, but about one magnetic run in fifty ended in another state."}, "notes": ["A learned potential took the relaxation's first steps, and DFT finished it. No distortion of lower symmetry was looked for, except any that an order of spins or orbitals brings, so the crystal may be unstable against one.", "In our tests the cohesive energies of 22 transition metals missed by 0.4 eV per atom on average, and a compound carries its elements' errors in proportion.", "The states at the Fermi level are averaged over about 0.1 eV.", "A label such as O1 counts that element's sites, in the structure's order.", "Our list of phases has no other structure of this formula, so none was compared.", "Without a U, r²SCAN can turn an insulating oxide or halide with moments into a metal.", "r²SCAN can give a metal moments that are too large, or that the real one lacks, and can choose the wrong order."], "structure": {"cell": {"a": 5.296, "b": 8.846, "c": 10.31, "beta": 95.97}, "sites": [["Ag", "4a", 0, 0, 0], ["Te", "4e", 0, 0.334, 0.25], ["Se", "4e", 0, 0.6648, 0.25], ["O", "8f", 0.1025, 0.4898, 0.6483], ["O", "8f", 0.1677, 0.1894, 0.1446], ["O", "8f", 0.1846, 0.1773, 0.64]], "relaxed_in": "r²SCAN", "before_relaxation": {"source": "a calculated one from the Alexandria database", "space_group": "P-31c", "cell": {"a": 5.24, "c": 10.408}, "sites": [["Ag", "2b", 0, 0, 0], ["Te", "2c", "1/3", "2/3", 0.25], ["Se", "2d", "2/3", "1/3", 0.25], ["O", "12i", 0.0003, 0.3745, 0.1446]]}}, "values": {"formation_energy_eV_per_atom": -0.578, "energy_above_hull_meV_per_atom": 164, "cohesive_energy_eV_per_atom": 3.32, "band_gap_eV": 0.0, "states_at_fermi_level_per_eV_per_atom": 0.15, "unenhanced_sommerfeld_coefficient_mJ_per_K2_per_mol_of_atoms": 0.35, "density_g_per_cm3": 5.67, "volume_Å3_per_atom": 13.35, "magnetic_order": "antiferromagnetic", "kind_of_order_is_decided_in_this_method": true, "net_moment_μB_per_formula_unit": 0.0, "formation_energy_with_spin_orbit_eV_per_atom": -0.568, "band_gap_with_spin_orbit_eV": 0.0, "states_at_fermi_level_with_spin_orbit_per_eV_per_atom": 0.16, "dimensions_of_bonding": 3, "is_polar": false, "nearest_neighbours_Å": {"Se–O": 1.84, "Te–O": 1.92, "Ag–O": 2.28}, "neighbours": {"Ag": "6 O (2 at 2.28, 2 at 2.35 and 2 at 2.73 Å) [AgO₆ octahedron, uneven bonds, angles 83 to 97°]", "Te": "6 O (2 at 1.92, 2 at 1.95 and 2 at 1.99 Å) [TeO₆ octahedron, angles 77 to 98°]", "Se": "6 O (2 at 1.84, 2 at 1.98 and 2 at 2.10 Å) [SeO₆ octahedron, uneven bonds, angles 78 to 97°]", "O1": "1 Se at 1.84 Å, 1 Te at 1.99 Å (Se–O–Te 100°) and 1 Ag at 2.73 Å", "O2": "1 Te at 1.95 Å, 1 Se at 1.98 Å (Te–O–Se 101°) and 1 Ag at 2.35 Å", "O3": "1 Te at 1.92 Å, 1 Se at 2.10 Å and 1 Ag at 2.28 Å"}, "lowest_mixture_of_other_formulas": [{"formula": "TeO3", "space_group": "R-3c", "share_of_atoms": 0.444, "formation_energy_eV_per_atom": -0.932, "structure_is_from": "the Materials Project"}, {"formula": "Ag2SeO4", "space_group": "Fddd", "share_of_atoms": 0.389, "formation_energy_eV_per_atom": -0.54, "structure_is_from": "the Materials Project"}, {"formula": "SeO2", "space_group": "P4_2/mbc", "share_of_atoms": 0.167, "formation_energy_eV_per_atom": -0.705, "structure_is_from": "the Materials Project"}], "energy_above_that_mixture_meV_per_atom": 164}, "notes_on_the_results": {"notes": ["The values with spin–orbit coupling rest on a further run, with no atom moved and the spins started along c. All the others leave it out. The coupling's change in the states at the Fermi level is only rough, above all near a band's edge, since its tetrahedra aren't corrected for the bands' curvature.", "The hull is built from a list of measured and predicted phases of these elements, in the same method. Most of those were relaxed by a learned potential and then loosely by DFT, which in a few left the potential's cell as it was. Unlike the crystal, the competing phases and elements weren't searched for opposed orders of spins that no one atom holds, which could lower some of them.", "The crystal's relaxation began in space group P-31c with 18 atoms in the primitive cell, and didn't keep that symmetry.", "Through its 6 O, Ag shares corners with 6 Te and 6 Se. Through its 6 O, Te shares edges with 3 Se, and corners with 6 Ag. Through its 6 O, Se shares edges with 3 Te, and corners with 6 Ag.", "The formation energy is relative to fcc Ag, trigonal Te, trigonal Se and O₂ molecules.", "Each spin is spread over several atoms or lies between them. The spin density's absolute value adds up to 0.66 μB per formula unit, and the moments within atomic spheres, without their signs, to 0.51. The state that counts as parallel spins has a net moment of 0.56 μB per formula unit.", "Its Fermi level lies about 0.4 eV below a gap of about 1.8 eV, with 4 holes between them for every 36 atoms."]}, "run_times": {"relaxation_and_ground_state": ["The learned potential PET-MAD, first guess at the structure, which DFT may not use (18 atoms): 14 s on 4 vCPUs (AMD EPYC).", "r²SCAN single point, 5 runs (18 atoms): from 10 s (108 k-points, light settings) to 15 s (96 k-points, spin-polarised, light settings) on 4 vCPUs (AMD EPYC), summing to 66 s.", "r²SCAN single point, 6 runs: from 7 s (18 atoms, 108 k-points, spin-polarised, light settings) to 18 s (18 atoms, 500 k-points, spin-polarised) on 16 vCPUs (AMD EPYC), summing to 78 s.", "r²SCAN relaxation (18 atoms, 196 k-points, spin-polarised, 6 steps): 19 s on 16 vCPUs (AMD EPYC).", "r²SCAN single point, 6 runs (spin-polarised, light settings): from 14 s (18 atoms, 96 k-points) to 7.9 min (36 atoms, 48 k-points) on 4 vCPUs (Intel Xeon), summing to 12 min.", "r²SCAN single point, 7 runs (36 atoms, spin-polarised): from 40 s (250 k-points) to 6.9 min (300 k-points) on 16 vCPUs (Intel Xeon), summing to 19 min.", "r²SCAN relaxation (36 atoms, 250 k-points, spin-polarised, 12 steps): 3.5 min on 16 vCPUs (Intel Xeon).", "r²SCAN single point with band energies (36 atoms, 250 k-points, bands at 174 k-points, spin-polarised): 3.2 min on 16 vCPUs (Intel Xeon).", "r²SCAN single point with density of states (36 atoms, 54 k-points, 432-point k-mesh for the density of states, spin-polarised): 83 s on 16 vCPUs (Intel Xeon).", "r²SCAN+SOC single point with density of states (36 atoms, 54 k-points, 432-point k-mesh for the density of states): 31 min on 16 vCPUs (Intel Xeon).", "Together these used 17 vCPU-hours."]}}